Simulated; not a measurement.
{"formula": "Na3Co(CO3)(PO4)", "space_group": "P2_1", "property": "lattice thermal conductivity", "of": {"temperature_K": 600}, "method": {"name": "the phonons' Boltzmann equation with three-phonon, four-phonon and isotope scattering but none by spins, and wave-like tunnelling between branches, on forces from r²SCAN+U", "program": "The DFT code, phono3py 4.13 and FourPhonon 1.3, with our own scripts for the force constants", "known_error": "In our tests near 300 K, some in PBEsol, crystals that were too anharmonic for this method or had imaginary modes came out at 0.3 to 4 times the measured value."}, "notes": ["The crystal is taken as perfectly ordered, and any mixing of its elements on one kind of site, as in a solid solution, would usually lower the conductivity, and greatly if their masses differ widely.", "An element's sites are numbered in the order in which the structure lists them.", "Wavevectors q are in the reciprocal axes of the conventional cell.", "The remaining notes are on the crystal's structure and ground state.", "In our tests on oxides, the gap in r²SCAN with a U missed measured ones by 0.5 eV on average, and was about as often too wide as too narrow.", "r²SCAN+U can choose the wrong magnetic order, or give one to a crystal that really has none.", "With a U, an order of the d orbitals can distort a crystal far more than it really does."], "caution": "Some of these results are doubtful; see the notes after them.", "values": {"conductivity_W_per_m_K": null}, "structure": {"cell": {"a": 5.103, "b": 6.612, "c": 8.879, "beta": 90.35}, "sites": [["Na", "2a", 0.2327, 0, 0.0814], ["Na", "2a", 0.2494, 0.2514, 0.7364], ["Na", "2a", 0.2487, 0.7469, 0.7364], ["Co", "2a", 0.2176, 0.5035, 0.3561], ["C", "2a", 0.2723, 0.4997, 0.0624], ["P", "2a", 0.2969, 0.9994, 0.4135], ["O", "2a", 0.0483, 0.5031, 0.1293], ["O", "2a", 0.1613, 0.9973, 0.5671], ["O", "2a", 0.2198, 0.1859, 0.3187], ["O", "2a", 0.2226, 0.8132, 0.3166], ["O", "2a", 0.2834, 0.4991, 0.9181], ["O", "2a", 0.4024, 0.4984, 0.5598], ["O", "2a", 0.4828, 0.4965, 0.1431]], "relaxed_in": "r²SCAN+U (U = 2.3 eV on Co)", "starting_structure": "a calculated one from the Materials Project"}, "ground_state": {"method": "r²SCAN+U", "program": "dft", "energy_above_hull_meV_per_atom": 0, "magnetic_order": "antiferromagnetic"}, "notes_on_the_results": {"notes": ["Those differ slightly, which adds to the error of any difference between the runs, and can by itself fail a check.", "The conductivity isn't settled, since the calculation gives its phonons a mean width of 19.8% of their frequencies, counting none as over 100%, which is too wide for the method, whose limit is 8%. That width may be the method's error, since the crystal has stiff bonds, with phonons up to 1583 cm⁻¹, and where such bonds swing, as in a molecular ion, this method can overstate four-phonon scattering. Without four-phonon scattering, whose calculated rates are unsure once they are so high, the mean width would be 7.1%. The fitted force constants give no imaginary phonon.", "The solution itself came to 1.01 W/(m K), as a mean over directions. That and the figures below may be far off, and count as no values. In our tests, crystals that were too anharmonic mostly came out at 0.4 to 0.9 times their measured conductivities, but CuI at 4 times. The force constants were fitted to the forces in 68 randomly displaced supercells, with Born charges found by perturbation theory with PBEsol+U, on the crystal as relaxed in that, with a U of 3.32 eV on Co.", "By direction, the solution came to 1.01 W/(m K) along a, 0.96 along b and 1.06 along c.", "The forces are those of the antiferromagnetic state that was calculated, at 0 K. Its spins or orbitals then have less symmetry than the crystal, so the fit averages the force constants over their domains, and misses the harmonic forces by 1.1%. Heat that the spins carry is left out, and so is their scattering of phonons. That scattering would lower the lattice's part, above all where the spins are disordered. In our test at 300 K, MnF₂, MnO and MnTe, and NiO and Fe₂O₃ with a U, came out at 0.7 to 1.4 times their measured conductivities, but Cr₂O₃ at 3.4 times.", "The heat capacity is 3.14 MJ/(m³ K). In displacements as large as classical thermal motion's, the cubic forces are 21% of the harmonic ones. The strongest bonds set that figure, which says little of a loosely held atom. Over all the modes, most of which carry little heat, the phonons' widths are on average 19.8% of their frequencies, and would be 7.1% without four-phonon scattering. Four-phonon collisions make 43% of the scattering of those that carry the heat.", "Half of the heat is carried by phonons below 61 cm⁻¹, and nine tenths below 546, in a spectrum that reaches 1583 and whose widest gap runs from 1151 to 1420. Half is carried by free paths of over 2.2 nm, in modes that hold 0.59% of the heat capacity. Half is carried by phonons that are faster than 2.9 km/s, and half by those that live longer than 0.74 ps. These medians follow whichever modes still carry the heat, so more scattering can raise them.", "By frequency, in steps of 200 cm⁻¹ from zero, the shares of the heat are 79, 9, 2, 1, 0 and 7%, with 1% above 1200. By branch, counted from the lowest at each wavevector, the first 6 carry 22, 25, 17, 3, 1 and 1%, and the other 72 together 31%.", "These are the 8 modes with the largest shares of the heat on this mesh of 245 wavevectors, each with its number of equivalent wavevectors, its frequency, speed and lifetime, and their joint share: branch 3 at q = (0, 1/7, 0), ×2, 44 cm⁻¹, 5.9 km/s, 1.6 ps, 3.4%; branch 3 at q = (0, 0, 1/5), ×2, 52 cm⁻¹, 6.7 km/s, 1.1 ps, 3.3%; branch 3 at q = (1/7, 0, 0), ×2, 55 cm⁻¹, 5.5 km/s, 1.2 ps, 3.3%; branch 1 at q = (0, 1/7, 0), ×2, 12 cm⁻¹, 2.6 km/s, 7.1 ps, 3.0%; branch 1 at q = (1/7, 0, 0), ×2, 29 cm⁻¹, 3.1 km/s, 3.4 ps, 2.9%; branch 2 at q = (1/7, 1/7, 0), ×4, 42 cm⁻¹, 3.4 km/s, 1.9 ps, 2.9%; branch 2 at q = (0, 1/7, 0), ×2, 22 cm⁻¹, 2.9 km/s, 5.4 ps, 2.8%; branch 2 at q = (1/7, 0, 0), ×2, 33 cm⁻¹, 3.6 km/s, 2.4 ps, 2.7%. The modes nearest Γ also stand for the longer waves that the mesh misses, so their shares, and those of the lowest frequencies, depend on the mesh. The four-phonon rates are sampled at random, so the lifetime and share of a mode that is scattered mostly that way can be far off.", "It would be 35% higher without four-phonon scattering, the same with one isotope of each element, and the same by relaxation times. Tunnelling between modes gives 72% of it, or 0.72 W/(m K), which is left out of the shares of the heat above. Our own correction for the longest sound waves, which phono3py's mesh samples poorly, gives 5% of the conductivity. In grains of 100 nm, whose walls scatter every phonon, it is 1.00 W/(m K), or 99% as much. That includes 0.72 W/(m K) of tunnelling, which was calculated again with the walls' scattering added to the modes' widths. Of the heat in those grains, tunnelling aside, half is carried below 64 cm⁻¹ and nine tenths below 553, and the lowest three branches carry 63%. With tunnelling, the conductivity within such a grain is 1.00 W/(m K) along a, 0.94 along b and 1.05 along c. Tunnelling isn't calculated again for the mean values without four-phonon scattering and with one isotope of each element, but is held at 0.72 W/(m K).", "By the fitted force constants, the lowest optical mode at Γ is 66 cm⁻¹, moving the atoms mostly along b, with 64% of its kinetic energy on Na (49% on Na1) and 27% on O (13% on O5); and the lowest mode of the waves that double the cell, at q = (0, 0, 1/2), is 12 cm⁻¹, moving the atoms mostly along b, with 41% of its kinetic energy on O, 27% on Co, 19% on Na and 12% on P. Under 40 cm⁻¹ the fit can be off by tens of cm⁻¹, and can hide a weak instability. A mode can be low because its atoms are heavy, so these shares needn't show which atom is held most loosely.", "At 600 K its phonons are strongly damped. Heat then also shifts their frequencies, which is left out, and can change the value by a third or more. The widths and the four-phonon share may be too high, and the conductivity too low, since the crystal has stiff bonds, with phonons up to 1583 cm⁻¹, and where such bonds swing, as in a molecular ion, this method can overstate four-phonon scattering.", "In its harmonic spectrum, by frozen waves, a mode at Γ or on the zone's boundary is too soft, beside the calculation's noise, to be sure of its frequency or that it's real.", "The remaining notes are on the crystal's structure and ground state.", "The crystal's structure is within 0.1 Å of space group P2_1/m.", "The crystal's relaxation began in space group P2_1/m with 26 atoms in the primitive cell, and didn't keep that symmetry."]}, "run_times": {"this_property": ["Drawing of randomly displaced supercells: 10 s on 4 vCPUs (AMD EPYC).", "r²SCAN+U single point, 51 runs (spin-polarised): from 55 s (156 atoms, 2 k-points) to 26 min (260 atoms, 4 k-points) on 16 vCPUs, summing to 5.3 h.", "r²SCAN+U single point, with its SCF unconverged, 17 runs (spin-polarised): from 10 min (156 atoms, 2 k-points) to 56 min (260 atoms, 2 k-points) on 16 vCPUs (AMD EPYC), summing to 7.4 h.", "r²SCAN+U single point, with its SCF unconverged, 2 runs (260 atoms, 4 k-points, spin-polarised): 41 to 81 min each on 32 vCPUs (AMD EPYC).", "r²SCAN+U single point, 17 runs (spin-polarised): from 19 min (260 atoms, 1 k-point) to 2.4 h (260 atoms, 2 k-points) on 32 vCPUs (Intel Xeon), summing to 17 h.", "r²SCAN+U single point, 5 runs (208 atoms, 1 k-point, spin-polarised): 17 to 29 min each on 16 vCPUs (AMD EPYC), summing to 2.0 h.", "r²SCAN+U single point, out of memory (260 atoms, 4 k-points, spin-polarised): 29 s on 32 vCPUs (AMD EPYC).", "PBEsol+U single point, 2 runs (52 atoms, 16 k-points, spin-polarised): 28 to 36 s each on 16 vCPUs (AMD EPYC).", "PBEsol+U search for the lowest filling of the orbitals (52 atoms, 8 k-points, spin-polarised, light settings): 4.7 min on 16 vCPUs (AMD EPYC).", "PBEsol+U relaxation, 2 runs (52 atoms, spin-polarised): 79 s (16 k-points, 10 steps) and 1.7 min (72 k-points, 2 steps) on 16 vCPUs (AMD EPYC).", "PBEsol+U single point with band energies, 2 runs (52 atoms, 72 k-points, spin-polarised): 2.1 min (bands at 46 k-points) and 3.6 min (bands at 95 k-points) on 16 vCPUs (AMD EPYC).", "PBEsol+U DFPT permittivity and Born charges with their ground state (52 atoms, 3×3×3 k-mesh, spin-polarised): 28 min on 16 vCPUs (AMD EPYC).", "phono3py and FourPhonon, phonon Boltzmann transport with three-phonon scattering and randomly sampled four-phonon processes, after a fit of force constants to given forces (26 atoms, 245 three-phonon q-points): 20 min on 16 vCPUs (AMD EPYC).", "Together these used 874 vCPU-hours."]}}